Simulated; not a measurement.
{"material": "amorphous Er₂Mg₂O₅ on GaN", "family": "amorphous insulators on GaN and silicon carbide", "design": {"channel": "GaN", "host": "Mg", "guest": "Er", "share": 0.5, "nitrogen": 0}, "what": "one periodic stack of amorphous Er₂Mg₂O₅ and GaN(0001), with two interfaces", "formula": "Er26Ga120Mg26H18N120O74", "method": "Quenched from the melt with the learned potential PET-MAD, and partly relaxed in r²SCAN (our DFT code) with the channel's inner planes held. The barriers use this stack's line-up, HSE06 edges for the channel, and dielectric-dependent PBE0 edges for the vibrating glass. The channel is two mirrored halves, whose backs are capped with hydrogen and face each other across a gap.", "check_against_measurements": {"summary": "Barriers for holes were compared with 18 photoemission values from three groups, mostly of simple oxides on GaN. A change of insulator within one group's values was 0.63 eV off, against 1.03 eV for predicting no change, but among the metal oxides alone it was hardly better than predicting no change. Barriers for electrons failed the same check (1.6 eV off, no better than no change), and oxynitrides, the interface's own dipole and the other properties are unchecked.", "properties": {"barrier for holes": {"bar": "missed, with an error in a change of 0.63 eV, where 0.5 was allowed and predicting no change gives 1.03", "least_change_taken_as_resolved": "0.65 eV"}}, "failed": {"barrier for electrons": "an error in a change of 1.63 eV, against a bar of 0.50 and 1.60 for predicting no change"}}, "known_limit": "Against 12 measured cases on GaN and SiC, ten of this method's conduction edges were within about 0.8 eV, as often high as low. MgO's was about 3 eV too low, and that of an oxide of Al and Ti 1.5 eV too high. So a change in the barrier for electrons between insulators was no better than predicting none. Where our DFT code holds a lanthanide's 4f shell in the core, it uses pslibrary's PAW files with an added f projector. That projector was set by agreement with VASP, so a repeat in VASP isn't wholly independent.", "caveats": ["The learned potential treated Er as Y. DFT has Er with its 4f shell in the core, so the edges leave out any 4f levels.", "By our own rule, a cell is partly crystallised if its cations' strongest Bragg peak is over half a perfect crystal's. Glassy ones have 0.15 to 0.4 of it, and some lie between.", "The hybrid's gaps of these glasses can miss those of real films by about 2 eV either way. Silica's is 9.9 eV against a measured 8.9 (Afanas'ev and Stesmans, 2000), and MgO's barriers on GaN are 2.3 eV for holes and 0.1 for electrons, against a measured 1.2 and 2.8 (Supardan and colleagues, 2019)."], "against_photoemission": "This very pair wasn't compared. In the check's MgO on GaN, the insulator's conduction edge over the channel's valence edge is 2.91 eV below one group's measured value, and the barrier for holes is 1.12 eV above one group's measured value. This design may miss by another amount.", "quench_ps": 13.8, "partly_crystallised": false, "strongest_bragg_peak_of_the_cations": 0.334, "barriers_ev": {"electrons": 1.034, "holes": 1.503}, "r2scan_gap_at_one_k_point_ev": 2.257, "largest_force_left_ev_angstrom": 0.043, "structure_from_learned_potential": {"lattice_angstrom": [[9.567, 5.524, 0.0], [-9.567, 5.524, 0.0], [0.0, 0.0, 46.565]], "sites_fractional": [["Ga", 0.0007, 0.4983, 0.6037], ["Ga", 0.1721, 0.8392, 0.6027], ["Ga", 0.0031, 0.0043, 0.6015], ["Ga", 0.1696, 0.3384, 0.603], ["Ga", 0.3322, 0.6675, 0.6041], ["Ga", 0.3341, 0.171, 0.6029], ["Ga", 0.4971, 0.5025, 0.6018], ["Ga", 0.6643, 0.8347, 0.6028], ["Ga", 0.4993, 0.9999, 0.6026], ["Ga", 0.6717, 0.337, 0.6019], ["Ga", 0.8348, 0.6689, 0.6], ["Ga", 0.8321, 0.168, 0.6033], ["N", 0.166, 0.6682, 0.5897], ["N", 0.3357, 0.0051, 0.5887], ["N", 0.1693, 0.1718, 0.5886], ["N", 0.3324, 0.5036, 0.5884], ["N", 0.4977, 0.833, 0.5889], ["N", 0.5024, 0.3362, 0.5891], ["N", 0.6661, 0.6691, 0.5885], ["N", 0.8329, 0.0012, 0.5892], ["N", 0.6664, 0.1673, 0.5889], ["N", 0.8374, 0.502, 0.5882], ["N", 0.0039, 0.8371, 0.5886], ["N", 1.0, 0.3329, 0.5892], ["Ga", 0.1666, 0.6666, 0.5475], ["Ga", 0.3338, 0.0008, 0.5469], ["Ga", 0.1674, 0.1678, 0.5468], ["Ga", 0.333, 0.5006, 0.5468], ["Ga", 0.4993, 0.8329, 0.547], ["Ga", 0.5003, 0.3335, 0.547], ["Ga", 0.6662, 0.6671, 0.5466], ["Ga", 0.833, 0.0002, 0.547], ["Ga", 0.6667, 0.1665, 0.5469], ["Ga", 0.8343, 0.4999, 0.5465], ["Ga", 0.0011, 0.8341, 0.5466], ["Ga", 0.0, 0.3332, 0.5472], ["N", 0.0, 0.5, 0.533], ["N", 0.1667, 0.8333, 0.533], ["N", 0.0, 0.0, 0.533], ["N", 0.1667, 0.3333, 0.533], ["N", 0.3333, 0.6667, 0.533], ["N", 0.3333, 0.1667, 0.533], ["N", 0.5, 0.5, 0.533], ["N", 0.6667, 0.8333, 0.533], ["N", 0.5, 0.0, 0.533], ["N", 0.6667, 0.3333, 0.533], ["N", 0.8333, 0.6667, 0.533], ["N", 0.8333, 0.1667, 0.533], ["Ga", 0.0, 0.5, 0.491], ["Ga", 0.1667, 0.8333, 0.491], ["Ga", 0.0, 0.0, 0.491], ["Ga", 0.1667, 0.3333, 0.491], ["Ga", 0.3333, 0.6667, 0.491], ["Ga", 0.3333, 0.1667, 0.491], ["Ga", 0.5, 0.5, 0.491], ["Ga", 0.6667, 0.8333, 0.491], ["Ga", 0.5, 0.0, 0.491], ["Ga", 0.6667, 0.3333, 0.491], ["Ga", 0.8333, 0.6667, 0.491], ["Ga", 0.8333, 0.1667, 0.491], ["N", 0.1667, 0.6667, 0.4772], ["N", 0.3333, 1.0, 0.4772], ["N", 0.1667, 0.1667, 0.4772], ["N", 0.3333, 0.5, 0.4772], ["N", 0.5, 0.8333, 0.4772], ["N", 0.5, 0.3333, 0.4772], ["N", 0.6667, 0.6667, 0.4772], ["N", 0.8333, 1.0, 0.4772], ["N", 0.6667, 0.1667, 0.4772], ["N", 0.8333, 0.5, 0.4772], ["N", 0.0, 0.8333, 0.4772], ["N", 1.0, 0.3333, 0.4772], ["Ga", 0.1667, 0.6667, 0.4352], ["Ga", 0.3333, 1.0, 0.4352], ["Ga", 0.1667, 0.1667, 0.4352], ["Ga", 0.3333, 0.5, 0.4352], ["Ga", 0.5, 0.8333, 0.4352], ["Ga", 0.5, 0.3333, 0.4352], ["Ga", 0.6667, 0.6667, 0.4352], ["Ga", 0.8333, 1.0, 0.4352], ["Ga", 0.6667, 0.1667, 0.4352], ["Ga", 0.8333, 0.5, 0.4352], ["Ga", 0.0, 0.8333, 0.4352], ["Ga", 1.0, 0.3333, 0.4352], ["N", 0.0, 0.5, 0.4215], ["N", 0.1667, 0.8333, 0.4215], ["N", 0.0, 0.0, 0.4215], ["N", 0.1667, 0.3333, 0.4215], ["N", 0.3333, 0.6667, 0.4215], ["N", 0.3333, 0.1667, 0.4215], ["N", 0.5, 0.5, 0.4215], ["N", 0.6667, 0.8333, 0.4215], ["N", 0.5, 0.0, 0.4215], ["N", 0.6667, 0.3333, 0.4215], ["N", 0.8333, 0.6667, 0.4215], ["N", 0.8333, 0.1667, 0.4215], ["Ga", 0.0, 0.5, 0.3794], ["Ga", 0.1667, 0.8333, 0.3794], ["Ga", 0.0, 0.0, 0.3794], ["Ga", 0.1667, 0.3333, 0.3794], ["Ga", 0.3333, 0.6667, 0.3794], ["Ga", 0.3333, 0.1667, 0.3794], ["Ga", 0.5, 0.5, 0.3794], ["Ga", 0.6667, 0.8333, 0.3794], ["Ga", 0.5, 0.0, 0.3794], ["Ga", 0.6667, 0.3333, 0.3794], ["Ga", 0.8333, 0.6667, 0.3794], ["Ga", 0.8333, 0.1667, 0.3794], ["N", 0.1667, 0.6667, 0.3657], ["N", 0.3333, 1.0, 0.3657], ["N", 0.1667, 0.1667, 0.3657], ["N", 0.3333, 0.5, 0.3657], ["N", 0.5, 0.8333, 0.3657], ["N", 0.5, 0.3333, 0.3657], ["N", 0.6667, 0.6667, 0.3657], ["N", 0.8333, 1.0, 0.3657], ["N", 0.6667, 0.1667, 0.3657], ["N", 0.8333, 0.5, 0.3657], ["N", 0.0, 0.8333, 0.3657], ["N", 1.0, 0.3333, 0.3657], ["H", 0.3333, 1.0, 0.3438], ["H", 0.1667, 0.1667, 0.3438], ["H", 0.3333, 0.5, 0.3438], ["H", 0.5, 0.8333, 0.3438], ["H", 0.6667, 0.6667, 0.3438], ["H", 0.6667, 0.1667, 0.3438], ["H", 0.8333, 0.5, 0.3438], ["H", 0.0, 0.8333, 0.3438], ["H", 1.0, 0.3333, 0.3438], ["Ga", 0.0, 0.4942, 0.002], ["Ga", 0.1666, 0.8291, 0.9974], ["Ga", 0.0019, 0.9967, 0.0028], ["Ga", 0.1692, 0.3312, 0.0016], ["Ga", 0.3332, 0.6615, 0.0008], ["Ga", 0.3355, 0.1621, 0.9978], ["Ga", 0.5046, 0.4944, 0.9985], ["Ga", 0.6679, 0.8296, 0.9997], ["Ga", 0.4979, 0.9947, 0.0009], ["Ga", 0.6693, 0.333, 0.999], ["Ga", 0.8392, 0.6666, 0.0027], ["Ga", 0.8339, 0.1613, 0.9994], ["N", 0.1676, 0.6642, 0.0136], ["N", 0.3314, 0.9957, 0.0129], ["N", 0.1726, 0.1659, 0.0138], ["N", 0.3384, 0.4977, 0.0136], ["N", 0.5002, 0.829, 0.0137], ["N", 0.5011, 0.3274, 0.0128], ["N", 0.6673, 0.6625, 0.0135], ["N", 0.8321, 0.9962, 0.0143], ["N", 0.6665, 0.1644, 0.0128], ["N", 0.833, 0.4949, 0.0144], ["N", 0.0069, 0.832, 0.0151], ["N", 0.0002, 0.3274, 0.0145], ["Ga", 0.1671, 0.6674, 0.0556], ["Ga", 0.3323, 0.9994, 0.0551], ["Ga", 0.1684, 0.1669, 0.0558], ["Ga", 0.3346, 0.5, 0.0557], ["Ga", 0.5003, 0.8328, 0.0558], ["Ga", 0.5, 0.3324, 0.0551], ["Ga", 0.6661, 0.666, 0.0556], ["Ga", 0.8327, 0.9997, 0.056], ["Ga", 0.667, 0.1669, 0.0553], ["Ga", 0.8327, 0.4987, 0.0562], ["Ga", 0.0019, 0.8333, 0.0563], ["Ga", 0.9998, 0.3321, 0.0561], ["N", 0.0, 0.5, 0.0695], ["N", 0.1667, 0.8333, 0.0695], ["N", 0.0, 0.0, 0.0695], ["N", 0.1667, 0.3333, 0.0695], ["N", 0.3333, 0.6667, 0.0695], ["N", 0.3333, 0.1667, 0.0695], ["N", 0.5, 0.5, 0.0695], ["N", 0.6667, 0.8333, 0.0695], ["N", 0.5, 0.0, 0.0695], ["N", 0.6667, 0.3333, 0.0695], ["N", 0.8333, 0.6667, 0.0695], ["N", 0.8333, 0.1667, 0.0695], ["Ga", 0.0, 0.5, 0.1115], ["Ga", 0.1667, 0.8333, 0.1115], ["Ga", 0.0, 0.0, 0.1115], ["Ga", 0.1667, 0.3333, 0.1115], ["Ga", 0.3333, 0.6667, 0.1115], ["Ga", 0.3333, 0.1667, 0.1115], ["Ga", 0.5, 0.5, 0.1115], ["Ga", 0.6667, 0.8333, 0.1115], ["Ga", 0.5, 0.0, 0.1115], ["Ga", 0.6667, 0.3333, 0.1115], ["Ga", 0.8333, 0.6667, 0.1115], ["Ga", 0.8333, 0.1667, 0.1115], ["N", 0.1667, 0.6667, 0.1253], ["N", 0.3333, 1.0, 0.1253], ["N", 0.1667, 0.1667, 0.1253], ["N", 0.3333, 0.5, 0.1253], ["N", 0.5, 0.8333, 0.1253], ["N", 0.5, 0.3333, 0.1253], ["N", 0.6667, 0.6667, 0.1253], ["N", 0.8333, 1.0, 0.1253], ["N", 0.6667, 0.1667, 0.1253], ["N", 0.8333, 0.5, 0.1253], ["N", 0.0, 0.8333, 0.1253], ["N", 1.0, 0.3333, 0.1253], ["Ga", 0.1667, 0.6667, 0.1673], ["Ga", 0.3333, 1.0, 0.1673], ["Ga", 0.1667, 0.1667, 0.1673], ["Ga", 0.3333, 0.5, 0.1673], ["Ga", 0.5, 0.8333, 0.1673], ["Ga", 0.5, 0.3333, 0.1673], ["Ga", 0.6667, 0.6667, 0.1673], ["Ga", 0.8333, 1.0, 0.1673], ["Ga", 0.6667, 0.1667, 0.1673], ["Ga", 0.8333, 0.5, 0.1673], ["Ga", 0.0, 0.8333, 0.1673], ["Ga", 1.0, 0.3333, 0.1673], ["N", 0.0, 0.5, 0.1811], ["N", 0.1667, 0.8333, 0.1811], ["N", 0.0, 0.0, 0.1811], ["N", 0.1667, 0.3333, 0.1811], ["N", 0.3333, 0.6667, 0.1811], ["N", 0.3333, 0.1667, 0.1811], ["N", 0.5, 0.5, 0.1811], ["N", 0.6667, 0.8333, 0.1811], ["N", 0.5, 0.0, 0.1811], ["N", 0.6667, 0.3333, 0.1811], ["N", 0.8333, 0.6667, 0.1811], ["N", 0.8333, 0.1667, 0.1811], ["Ga", 0.0, 0.5, 0.2231], ["Ga", 0.1667, 0.8333, 0.2231], ["Ga", 0.0, 0.0, 0.2231], ["Ga", 0.1667, 0.3333, 0.2231], ["Ga", 0.3333, 0.6667, 0.2231], ["Ga", 0.3333, 0.1667, 0.2231], ["Ga", 0.5, 0.5, 0.2231], ["Ga", 0.6667, 0.8333, 0.2231], ["Ga", 0.5, 0.0, 0.2231], ["Ga", 0.6667, 0.3333, 0.2231], ["Ga", 0.8333, 0.6667, 0.2231], ["Ga", 0.8333, 0.1667, 0.2231], ["N", 0.1667, 0.6667, 0.2368], ["N", 0.3333, 1.0, 0.2368], ["N", 0.1667, 0.1667, 0.2368], ["N", 0.3333, 0.5, 0.2368], ["N", 0.5, 0.8333, 0.2368], ["N", 0.5, 0.3333, 0.2368], ["N", 0.6667, 0.6667, 0.2368], ["N", 0.8333, 1.0, 0.2368], ["N", 0.6667, 0.1667, 0.2368], ["N", 0.8333, 0.5, 0.2368], ["N", 0.0, 0.8333, 0.2368], ["N", 1.0, 0.3333, 0.2368], ["H", 0.3333, 1.0, 0.2588], ["H", 0.1667, 0.1667, 0.2588], ["H", 0.3333, 0.5, 0.2588], ["H", 0.5, 0.8333, 0.2588], ["H", 0.6667, 0.6667, 0.2588], ["H", 0.6667, 0.1667, 0.2588], ["H", 0.8333, 0.5, 0.2588], ["H", 0.0, 0.8333, 0.2588], ["H", 1.0, 0.3333, 0.2588], ["Mg", 0.6604, 0.0012, 0.6642], ["O", 0.9385, 0.4978, 0.8482], ["Er", 0.7222, 0.4463, 0.8422], ["O", 0.2952, 0.5971, 0.8025], ["Er", 0.5122, 0.1771, 0.6658], ["O", 0.9866, 0.9812, 0.9081], ["O", 0.6738, 0.6503, 0.6885], ["Er", 0.0157, 0.8479, 0.8307], ["O", 0.4988, 0.9875, 0.9607], ["O", 0.3765, 0.0549, 0.7012], ["O", 0.8249, 0.1684, 0.6434], ["O", 0.1787, 0.0181, 0.806], ["Mg", 0.4979, 0.8206, 0.9452], ["Er", 0.3415, 0.9778, 0.9286], ["Mg", 0.3339, 0.8274, 0.6649], ["Mg", 0.3031, 0.7393, 0.8291], ["Er", 0.6843, 0.811, 0.8255], ["O", 0.0156, 0.0376, 0.8514], ["Er", 0.035, 0.9909, 0.7251], ["O", 0.0011, 0.9934, 0.9642], ["O", 0.8485, 0.0072, 0.6945], ["O", 0.81, 0.1716, 0.8707], ["Mg", 0.8945, 0.0514, 0.8819], ["O", 0.013, 0.0123, 0.6412], ["O", 0.6954, 0.8687, 0.8769], ["Mg", 0.8359, 0.3389, 0.6689], ["O", 0.844, 0.5026, 0.6942], ["Mg", 0.6764, 0.6591, 0.8774], ["O", 0.1697, 0.3389, 0.9614], ["O", 0.495, 0.8488, 0.6911], ["O", 0.8669, 0.6803, 0.9641], ["Mg", 0.3368, 0.6733, 0.7646], ["Er", 0.564, 0.0372, 0.794], ["Mg", 0.1686, 0.5089, 0.6679], ["Mg", 0.1333, 0.0191, 0.8806], ["O", 0.8301, 0.6655, 0.6397], ["O", 0.4257, 0.8314, 0.9067], ["O", 0.8308, 0.1728, 0.9599], ["Er", 0.1646, 0.3503, 0.7307], ["O", 0.1859, 0.8196, 0.9573], ["Er", 0.0324, 0.3889, 0.874], ["O", 0.6318, 0.4529, 0.7471], ["O", 0.0355, 0.5506, 0.9086], ["Er", 0.8311, 0.8373, 0.6665], ["O", 0.7497, 0.0245, 0.8101], ["O", 0.1593, 0.6633, 0.6932], ["O", 0.3252, 0.6651, 0.6439], ["O", 0.4849, 0.1693, 0.7694], ["O", 0.6247, 0.4701, 0.8042], ["O", 0.3644, 0.4942, 0.9042], ["Mg", 0.8304, 0.1468, 0.7203], ["Mg", 0.1748, 0.011, 0.6635], ["O", 0.9872, 0.3272, 0.699], ["Er", 0.4866, 0.6583, 0.6737], ["O", 0.6863, 0.2491, 0.8159], ["O", 0.2948, 0.1773, 0.9001], ["O", 0.8697, 0.8637, 0.793], ["Er", 0.1358, 0.1537, 0.9354], ["Er", 0.5073, 0.9888, 0.7238], ["O", 0.5802, 0.4079, 0.8795], ["O", 0.3255, 0.3484, 0.7619], ["O", 0.5134, 0.3575, 0.6887], ["O", 0.2198, 0.0674, 0.7497], ["Er", 0.4094, 0.2452, 0.7298], ["Er", 0.8353, 0.8263, 0.9377], ["Mg", 0.3951, 0.6593, 0.8818], ["O", 0.1788, 0.3499, 0.6429], ["Mg", 0.6655, 0.3469, 0.7787], ["Er", 0.0532, 0.5046, 0.8024], ["O", 0.6786, 0.1553, 0.6934], ["Er", 0.7683, 0.6448, 0.7742], ["O", 0.382, 0.8653, 0.7636], ["Er", 0.1901, 0.882, 0.7722], ["Er", 0.5042, 0.3231, 0.9271], ["O", 0.1786, 0.181, 0.6966], ["Er", 0.3788, 0.3732, 0.8686], ["Mg", 0.1038, 0.1752, 0.8222], ["O", 0.4997, 0.6014, 0.8507], ["O", 0.6758, 0.339, 0.957], ["Mg", 0.6567, 0.5049, 0.6558], ["O", 0.878, 0.4863, 0.7749], ["O", 0.4896, 0.5008, 0.6414], ["O", 0.3078, 0.2951, 0.8246], ["O", 0.3328, 0.6533, 0.96], ["O", 0.022, 0.8636, 0.6878], ["O", 0.993, 0.7567, 0.7477], ["O", 0.0012, 0.4885, 0.6438], ["Er", 0.997, 0.5642, 0.7302], ["O", 0.3305, 0.1742, 0.6432], ["O", 0.6598, 0.8235, 0.9599], ["Mg", 0.0834, 0.6645, 0.8731], ["O", 0.2207, 0.6081, 0.8618], ["Mg", 0.1636, 0.6428, 0.9433], ["O", 0.7944, 0.688, 0.8428], ["O", 0.0295, 0.3095, 0.8261], ["O", 0.6861, 0.3506, 0.642], ["O", 0.491, 0.465, 0.9591], ["Mg", 0.3177, 0.1869, 0.7875], ["Mg", 0.8254, 0.2011, 0.8293], ["O", 0.1369, 0.8555, 0.8707], ["O", 0.148, 0.5222, 0.7533], ["Mg", 0.6801, 0.504, 0.7094], ["O", 0.5883, 0.6987, 0.7839], ["O", 0.3359, 0.1508, 0.9567], ["O", 0.7728, 0.6411, 0.9102], ["O", 0.1323, 0.7346, 0.8103], ["O", 0.4962, 0.9945, 0.6424], ["O", 0.002, 0.4893, 0.9624], ["Mg", 0.9987, 0.3251, 0.9445], ["Er", 0.0086, 0.6743, 0.6652], ["Mg", 0.6612, 0.1575, 0.9458], ["Mg", 0.3357, 0.3406, 0.666], ["Er", 0.8531, 0.5316, 0.9347], ["Er", 0.0073, 0.1822, 0.6663], ["O", 0.3068, 0.4787, 0.6941], ["O", 0.1883, 0.854, 0.6429], ["Mg", 0.8282, 0.0103, 0.7739], ["Mg", 0.3447, 0.4949, 0.9452], ["Er", 0.5882, 0.9997, 0.8767], ["O", 0.6892, 0.0526, 0.7531], ["Er", 0.4287, 0.497, 0.8005], ["O", 0.6584, 0.8393, 0.6428], ["O", 0.5497, 0.1376, 0.9109], ["O", 0.0377, 0.2563, 0.9079], ["O", 0.4853, 0.9053, 0.8354], ["O", 0.9785, 0.1401, 0.7475]]}, "structure_after_r2scan": {"lattice_angstrom": [[9.567, 5.524, 0.0], [-9.567, 5.524, 0.0], [0.0, 0.0, 46.565]], "sites_fractional": [["Ga", 0.9989, 0.4984, 0.6042], ["Ga", 0.1695, 0.8377, 0.6029], ["Ga", 0.0001, 0.0035, 0.6016], ["Ga", 0.1673, 0.3374, 0.6034], ["Ga", 0.3302, 0.6665, 0.6044], ["Ga", 0.3326, 0.17, 0.6035], ["Ga", 0.4947, 0.5018, 0.6023], ["Ga", 0.6624, 0.8342, 0.6032], ["Ga", 0.4972, 0.0001, 0.6032], ["Ga", 0.6694, 0.336, 0.6028], ["Ga", 0.8328, 0.6685, 0.6008], ["Ga", 0.8306, 0.1678, 0.6036], ["N", 0.1645, 0.6675, 0.5898], ["N", 0.3335, 0.0041, 0.589], ["N", 0.1677, 0.1709, 0.5889], ["N", 0.3304, 0.5028, 0.5886], ["N", 0.496, 0.8331, 0.5894], ["N", 0.5007, 0.3358, 0.5895], ["N", 0.6643, 0.6685, 0.5888], ["N", 0.8306, 0.0007, 0.5892], ["N", 0.6647, 0.1672, 0.5893], ["N", 0.835, 0.5014, 0.5887], ["N", 0.0016, 0.8363, 0.5888], ["N", 0.9984, 0.3332, 0.5894], ["Ga", 0.1664, 0.6665, 0.5476], ["Ga", 0.3336, 0.0008, 0.5471], ["Ga", 0.1674, 0.1678, 0.547], ["Ga", 0.3327, 0.5006, 0.547], ["Ga", 0.4991, 0.833, 0.5473], ["Ga", 0.5001, 0.3335, 0.5473], ["Ga", 0.666, 0.6671, 0.5469], ["Ga", 0.8326, 0.0002, 0.5472], ["Ga", 0.6664, 0.1666, 0.5472], ["Ga", 0.834, 0.4998, 0.5469], ["Ga", 0.0008, 0.8339, 0.5468], ["Ga", 0.9999, 0.3333, 0.5474], ["N", 0.0, 0.5, 0.533], ["N", 0.1667, 0.8333, 0.533], ["N", 0.0, 0.0, 0.533], ["N", 0.1667, 0.3333, 0.533], ["N", 0.3333, 0.6667, 0.533], ["N", 0.3333, 0.1667, 0.533], ["N", 0.5, 0.5, 0.533], ["N", 0.6667, 0.8333, 0.533], ["N", 0.5, 0.0, 0.533], ["N", 0.6667, 0.3333, 0.533], ["N", 0.8333, 0.6667, 0.533], ["N", 0.8333, 0.1667, 0.533], ["Ga", 0.0, 0.5, 0.491], ["Ga", 0.1667, 0.8333, 0.491], ["Ga", 0.0, 0.0, 0.491], ["Ga", 0.1667, 0.3333, 0.491], ["Ga", 0.3333, 0.6667, 0.491], ["Ga", 0.3333, 0.1667, 0.491], ["Ga", 0.5, 0.5, 0.491], ["Ga", 0.6667, 0.8333, 0.491], ["Ga", 0.5, 0.0, 0.491], ["Ga", 0.6667, 0.3333, 0.491], ["Ga", 0.8333, 0.6667, 0.491], ["Ga", 0.8333, 0.1667, 0.491], ["N", 0.1667, 0.6667, 0.4772], ["N", 0.3333, 1.0, 0.4772], ["N", 0.1667, 0.1667, 0.4772], ["N", 0.3333, 0.5, 0.4772], ["N", 0.5, 0.8333, 0.4772], ["N", 0.5, 0.3333, 0.4772], ["N", 0.6667, 0.6667, 0.4772], ["N", 0.8333, 1.0, 0.4772], ["N", 0.6667, 0.1667, 0.4772], ["N", 0.8333, 0.5, 0.4772], ["N", 0.0, 0.8333, 0.4772], ["N", 1.0, 0.3333, 0.4772], ["Ga", 0.1667, 0.6667, 0.4352], ["Ga", 0.3333, 1.0, 0.4352], ["Ga", 0.1667, 0.1667, 0.4352], ["Ga", 0.3333, 0.5, 0.4352], ["Ga", 0.5, 0.8333, 0.4352], ["Ga", 0.5, 0.3333, 0.4352], ["Ga", 0.6667, 0.6667, 0.4352], ["Ga", 0.8333, 1.0, 0.4352], ["Ga", 0.6667, 0.1667, 0.4352], ["Ga", 0.8333, 0.5, 0.4352], ["Ga", 0.0, 0.8333, 0.4352], ["Ga", 1.0, 0.3333, 0.4352], ["N", 0.0, 0.5, 0.4215], ["N", 0.1667, 0.8333, 0.4215], ["N", 0.0, 0.0, 0.4215], ["N", 0.1667, 0.3333, 0.4215], ["N", 0.3333, 0.6667, 0.4215], ["N", 0.3333, 0.1667, 0.4215], ["N", 0.5, 0.5, 0.4215], ["N", 0.6667, 0.8333, 0.4215], ["N", 0.5, 0.0, 0.4215], ["N", 0.6667, 0.3333, 0.4215], ["N", 0.8333, 0.6667, 0.4215], ["N", 0.8333, 0.1667, 0.4215], ["Ga", 0.0, 0.5, 0.3794], ["Ga", 0.1667, 0.8333, 0.3794], ["Ga", 0.0, 0.0, 0.3794], ["Ga", 0.1667, 0.3333, 0.3794], ["Ga", 0.3333, 0.6667, 0.3794], ["Ga", 0.3333, 0.1667, 0.3794], ["Ga", 0.5, 0.5, 0.3794], ["Ga", 0.6667, 0.8333, 0.3794], ["Ga", 0.5, 0.0, 0.3794], ["Ga", 0.6667, 0.3333, 0.3794], ["Ga", 0.8333, 0.6667, 0.3794], ["Ga", 0.8333, 0.1667, 0.3794], ["N", 0.1667, 0.6667, 0.3657], ["N", 0.3333, 1.0, 0.3657], ["N", 0.1667, 0.1667, 0.3657], ["N", 0.3333, 0.5, 0.3657], ["N", 0.5, 0.8333, 0.3657], ["N", 0.5, 0.3333, 0.3657], ["N", 0.6667, 0.6667, 0.3657], ["N", 0.8333, 1.0, 0.3657], ["N", 0.6667, 0.1667, 0.3657], ["N", 0.8333, 0.5, 0.3657], ["N", 0.0, 0.8333, 0.3657], ["N", 1.0, 0.3333, 0.3657], ["H", 0.3333, 1.0, 0.3438], ["H", 0.1667, 0.1667, 0.3438], ["H", 0.3333, 0.5, 0.3438], ["H", 0.5, 0.8333, 0.3438], ["H", 0.6667, 0.6667, 0.3438], ["H", 0.6667, 0.1667, 0.3438], ["H", 0.8333, 0.5, 0.3438], ["H", 0.0, 0.8333, 0.3438], ["H", 1.0, 0.3333, 0.3438], ["Ga", 0.9991, 0.4965, 0.0014], ["Ga", 0.1662, 0.8308, 0.9973], ["Ga", 0.0021, 0.9992, 0.002], ["Ga", 0.1681, 0.3328, 0.0009], ["Ga", 0.3323, 0.6635, 0.0004], ["Ga", 0.3342, 0.1636, 0.997], ["Ga", 0.5031, 0.4949, 0.9977], ["Ga", 0.6675, 0.8312, 0.9991], ["Ga", 0.4976, 0.9967, 0.0006], ["Ga", 0.6684, 0.3355, 0.9985], ["Ga", 0.839, 0.6692, 0.0023], ["Ga", 0.8334, 0.1634, 0.9988], ["N", 0.167, 0.6658, 0.0134], ["N", 0.3312, 0.9978, 0.0126], ["N", 0.1725, 0.1682, 0.0134], ["N", 0.3376, 0.4994, 0.0132], ["N", 0.5, 0.8308, 0.0134], ["N", 0.5002, 0.3285, 0.0125], ["N", 0.6663, 0.6635, 0.0131], ["N", 0.8318, 0.998, 0.0138], ["N", 0.6663, 0.1668, 0.0125], ["N", 0.8323, 0.4972, 0.0141], ["N", 0.0066, 0.8345, 0.0148], ["N", 0.9997, 0.3294, 0.0141], ["Ga", 0.167, 0.6675, 0.0555], ["Ga", 0.3322, 0.9998, 0.0549], ["Ga", 0.1684, 0.1672, 0.0555], ["Ga", 0.3345, 0.5001, 0.0554], ["Ga", 0.5003, 0.833, 0.0556], ["Ga", 0.4997, 0.3324, 0.0549], ["Ga", 0.6658, 0.666, 0.0553], ["Ga", 0.8327, 0.9999, 0.0556], ["Ga", 0.6669, 0.1673, 0.0551], ["Ga", 0.8326, 0.499, 0.0559], ["Ga", 0.0019, 0.8337, 0.0561], ["Ga", 0.9998, 0.3323, 0.0558], ["N", 0.0, 0.5, 0.0695], ["N", 0.1667, 0.8333, 0.0695], ["N", 0.0, 0.0, 0.0695], ["N", 0.1667, 0.3333, 0.0695], ["N", 0.3333, 0.6667, 0.0695], ["N", 0.3333, 0.1667, 0.0695], ["N", 0.5, 0.5, 0.0695], ["N", 0.6667, 0.8333, 0.0695], ["N", 0.5, 0.0, 0.0695], ["N", 0.6667, 0.3333, 0.0695], ["N", 0.8333, 0.6667, 0.0695], ["N", 0.8333, 0.1667, 0.0695], ["Ga", 0.0, 0.5, 0.1115], ["Ga", 0.1667, 0.8333, 0.1115], ["Ga", 0.0, 0.0, 0.1115], ["Ga", 0.1667, 0.3333, 0.1115], ["Ga", 0.3333, 0.6667, 0.1115], ["Ga", 0.3333, 0.1667, 0.1115], ["Ga", 0.5, 0.5, 0.1115], ["Ga", 0.6667, 0.8333, 0.1115], ["Ga", 0.5, 0.0, 0.1115], ["Ga", 0.6667, 0.3333, 0.1115], ["Ga", 0.8333, 0.6667, 0.1115], ["Ga", 0.8333, 0.1667, 0.1115], ["N", 0.1667, 0.6667, 0.1253], ["N", 0.3333, 1.0, 0.1253], ["N", 0.1667, 0.1667, 0.1253], ["N", 0.3333, 0.5, 0.1253], ["N", 0.5, 0.8333, 0.1253], ["N", 0.5, 0.3333, 0.1253], ["N", 0.6667, 0.6667, 0.1253], ["N", 0.8333, 1.0, 0.1253], ["N", 0.6667, 0.1667, 0.1253], ["N", 0.8333, 0.5, 0.1253], ["N", 0.0, 0.8333, 0.1253], ["N", 1.0, 0.3333, 0.1253], ["Ga", 0.1667, 0.6667, 0.1673], ["Ga", 0.3333, 1.0, 0.1673], ["Ga", 0.1667, 0.1667, 0.1673], ["Ga", 0.3333, 0.5, 0.1673], ["Ga", 0.5, 0.8333, 0.1673], ["Ga", 0.5, 0.3333, 0.1673], ["Ga", 0.6667, 0.6667, 0.1673], ["Ga", 0.8333, 1.0, 0.1673], ["Ga", 0.6667, 0.1667, 0.1673], ["Ga", 0.8333, 0.5, 0.1673], ["Ga", 0.0, 0.8333, 0.1673], ["Ga", 1.0, 0.3333, 0.1673], ["N", 0.0, 0.5, 0.1811], ["N", 0.1667, 0.8333, 0.1811], ["N", 0.0, 0.0, 0.1811], ["N", 0.1667, 0.3333, 0.1811], ["N", 0.3333, 0.6667, 0.1811], ["N", 0.3333, 0.1667, 0.1811], ["N", 0.5, 0.5, 0.1811], ["N", 0.6667, 0.8333, 0.1811], ["N", 0.5, 0.0, 0.1811], ["N", 0.6667, 0.3333, 0.1811], ["N", 0.8333, 0.6667, 0.1811], ["N", 0.8333, 0.1667, 0.1811], ["Ga", 0.0, 0.5, 0.2231], ["Ga", 0.1667, 0.8333, 0.2231], ["Ga", 0.0, 0.0, 0.2231], ["Ga", 0.1667, 0.3333, 0.2231], ["Ga", 0.3333, 0.6667, 0.2231], ["Ga", 0.3333, 0.1667, 0.2231], ["Ga", 0.5, 0.5, 0.2231], ["Ga", 0.6667, 0.8333, 0.2231], ["Ga", 0.5, 0.0, 0.2231], ["Ga", 0.6667, 0.3333, 0.2231], ["Ga", 0.8333, 0.6667, 0.2231], ["Ga", 0.8333, 0.1667, 0.2231], ["N", 0.1667, 0.6667, 0.2368], ["N", 0.3333, 1.0, 0.2368], ["N", 0.1667, 0.1667, 0.2368], ["N", 0.3333, 0.5, 0.2368], ["N", 0.5, 0.8333, 0.2368], ["N", 0.5, 0.3333, 0.2368], ["N", 0.6667, 0.6667, 0.2368], ["N", 0.8333, 1.0, 0.2368], ["N", 0.6667, 0.1667, 0.2368], ["N", 0.8333, 0.5, 0.2368], ["N", 0.0, 0.8333, 0.2368], ["N", 1.0, 0.3333, 0.2368], ["H", 0.3333, 1.0, 0.2588], ["H", 0.1667, 0.1667, 0.2588], ["H", 0.3333, 0.5, 0.2588], ["H", 0.5, 0.8333, 0.2588], ["H", 0.6667, 0.6667, 0.2588], ["H", 0.6667, 0.1667, 0.2588], ["H", 0.8333, 0.5, 0.2588], ["H", 0.0, 0.8333, 0.2588], ["H", 1.0, 0.3333, 0.2588], ["Mg", 0.6562, 0.001, 0.6644], ["O", 0.9294, 0.5026, 0.8477], ["Er", 0.7144, 0.4509, 0.8418], ["O", 0.2851, 0.6053, 0.8027], ["Er", 0.5083, 0.1778, 0.6676], ["O", 0.9819, 0.9893, 0.9079], ["O", 0.6678, 0.652, 0.6887], ["Er", 0.0085, 0.8558, 0.8292], ["O", 0.4987, 0.9909, 0.9604], ["O", 0.3842, 0.0665, 0.7043], ["O", 0.8238, 0.1678, 0.6436], ["O", 0.1696, 0.0301, 0.8058], ["Mg", 0.4978, 0.8233, 0.9442], ["Er", 0.3428, 0.9806, 0.9292], ["Mg", 0.3288, 0.8243, 0.6651], ["Mg", 0.2942, 0.7511, 0.829], ["Er", 0.6823, 0.816, 0.8255], ["O", 0.0034, 0.039, 0.8506], ["Er", 0.0341, 0.9969, 0.7246], ["O", 0.0035, 0.9996, 0.9634], ["O", 0.8467, 0.0068, 0.6948], ["O", 0.8022, 0.1779, 0.871], ["Mg", 0.887, 0.0562, 0.8814], ["O", 0.0043, 0.0099, 0.6414], ["O", 0.6863, 0.8756, 0.8761], ["Mg", 0.8341, 0.3393, 0.6698], ["O", 0.844, 0.5088, 0.696], ["Mg", 0.6734, 0.6635, 0.8773], ["O", 0.1665, 0.3408, 0.9607], ["O", 0.4894, 0.8469, 0.6916], ["O", 0.8676, 0.6867, 0.9638], ["Mg", 0.3199, 0.6773, 0.7645], ["Er", 0.5598, 0.045, 0.7938], ["Mg", 0.1617, 0.5067, 0.669], ["Mg", 0.1271, 0.0261, 0.8796], ["O", 0.827, 0.6663, 0.6406], ["O", 0.4228, 0.8409, 0.9063], ["O", 0.8295, 0.1778, 0.9593], ["Er", 0.1583, 0.3544, 0.7309], ["O", 0.1877, 0.8233, 0.9573], ["Er", 0.0252, 0.396, 0.8731], ["O", 0.6266, 0.4592, 0.748], ["O", 0.0241, 0.5524, 0.9082], ["Er", 0.8259, 0.8365, 0.6674], ["O", 0.7415, 0.0273, 0.8102], ["O", 0.153, 0.6658, 0.6943], ["O", 0.3224, 0.6633, 0.6443], ["O", 0.4773, 0.1756, 0.771], ["O", 0.6111, 0.4715, 0.8051], ["O", 0.3625, 0.507, 0.9037], ["Mg", 0.8273, 0.1482, 0.7201], ["Mg", 0.1655, 0.0085, 0.6626], ["O", 0.9863, 0.3257, 0.6979], ["Er", 0.4815, 0.6575, 0.6738], ["O", 0.6826, 0.2561, 0.8156], ["O", 0.2903, 0.1894, 0.8995], ["O", 0.8611, 0.8659, 0.7934], ["Er", 0.1327, 0.1598, 0.9341], ["Er", 0.5059, 0.9885, 0.7239], ["O", 0.5765, 0.416, 0.8796], ["O", 0.3198, 0.3598, 0.7628], ["O", 0.5103, 0.3576, 0.6897], ["O", 0.216, 0.0795, 0.7497], ["Er", 0.4067, 0.2502, 0.7312], ["Er", 0.8384, 0.8326, 0.9376], ["Mg", 0.3884, 0.6671, 0.8806], ["O", 0.1726, 0.3461, 0.6432], ["Mg", 0.6592, 0.3528, 0.7794], ["Er", 0.0438, 0.5155, 0.8033], ["O", 0.675, 0.1538, 0.6937], ["Er", 0.7546, 0.6447, 0.7763], ["O", 0.3776, 0.8739, 0.7637], ["Er", 0.1908, 0.8995, 0.7723], ["Er", 0.4984, 0.3203, 0.926], ["O", 0.1721, 0.1811, 0.6963], ["Er", 0.3774, 0.3852, 0.869], ["Mg", 0.0983, 0.1825, 0.8225], ["O", 0.4935, 0.6075, 0.8501], ["O", 0.6735, 0.3439, 0.9562], ["Mg", 0.6513, 0.5045, 0.6565], ["O", 0.8723, 0.5028, 0.7766], ["O", 0.4848, 0.5012, 0.6419], ["O", 0.3009, 0.3062, 0.8261], ["O", 0.3312, 0.657, 0.9595], ["O", 0.0165, 0.8636, 0.688], ["O", 0.0003, 0.7742, 0.748], ["O", 0.9976, 0.4927, 0.6443], ["Er", 0.9959, 0.583, 0.7316], ["O", 0.3288, 0.1716, 0.6438], ["O", 0.6611, 0.8264, 0.9592], ["Mg", 0.0695, 0.669, 0.8728], ["O", 0.2109, 0.6159, 0.8616], ["Mg", 0.1598, 0.6458, 0.9424], ["O", 0.7879, 0.6909, 0.8417], ["O", 0.0232, 0.3188, 0.8267], ["O", 0.6797, 0.3485, 0.643], ["O", 0.4861, 0.4627, 0.9583], ["Mg", 0.3144, 0.2006, 0.7886], ["Mg", 0.8188, 0.2052, 0.8294], ["O", 0.1252, 0.8603, 0.869], ["O", 0.1336, 0.5219, 0.7534], ["Mg", 0.6759, 0.5077, 0.7102], ["O", 0.5841, 0.7005, 0.7857], ["O", 0.3334, 0.152, 0.9557], ["O", 0.7767, 0.6517, 0.9099], ["O", 0.1251, 0.7456, 0.8094], ["O", 0.4916, 0.9974, 0.6432], ["O", 0.9983, 0.494, 0.9619], ["Mg", 0.9967, 0.3312, 0.9433], ["Er", 0.0035, 0.6746, 0.6663], ["Mg", 0.6598, 0.1626, 0.9451], ["Mg", 0.3299, 0.3393, 0.667], ["Er", 0.8476, 0.5364, 0.9347], ["Er", 0.0029, 0.1801, 0.6667], ["O", 0.3031, 0.4809, 0.6949], ["O", 0.1812, 0.8496, 0.6432], ["Mg", 0.8246, 0.0158, 0.774], ["Mg", 0.3426, 0.498, 0.9445], ["Er", 0.5824, 0.0049, 0.8758], ["O", 0.6843, 0.0584, 0.7535], ["Er", 0.4174, 0.5064, 0.8018], ["O", 0.655, 0.8376, 0.6433], ["O", 0.5433, 0.1437, 0.9111], ["O", 0.0392, 0.2668, 0.9068], ["O", 0.4764, 0.919, 0.8353], ["O", 0.9749, 0.1434, 0.747]]}, "definitions": "The barrier for holes is the channel's valence edge less the insulator's, and that for electrons is the insulator's conduction edge less the channel's. By our own rule, the glass's valence edge passes over one filled level for every 20 anions, which in oxides usually puts it 0.2 to 0.7 eV under the highest, and with nitrogen can put it further. Its conduction edge passes over up to as many empty levels that are spread over fewer than ten atoms.", "run_times": ["r²SCAN and HSE06 on the channel's crystal in our DFT code (4 atoms): 11 s on 16 vCPUs (Intel Xeon).", "melt, quench and vibrations of the glass with PET-MAD, 6 runs (108 atoms): 2,392 to 3,002 s each on 4 vCPUs (AMD EPYC).", "r²SCAN relaxation of the glass in our DFT code, 6 runs (108 atoms): 88 to 420 s each on 16 vCPUs (AMD EPYC, Intel Xeon).", "levels of the glass in our DFT code, once with HSE06 and twice with dielectric-dependent PBE0, 6 runs (108 atoms): 273 to 500 s each on 16 vCPUs (AMD EPYC, Intel Xeon).", "melt and quench of the insulator on the channel with PET-MAD, 10 runs (294 atoms): 1,045 to 2,207 s each on 16 vCPUs (AMD EPYC).", "r²SCAN relaxation of the stack in our DFT code, 10 runs (384 atoms): 454 to 1,208 s each on 16 vCPUs (AMD EPYC, Intel Xeon)."]}